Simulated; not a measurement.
{"material": "amorphous Si₂Tb₂O₇ on InP", "family": "amorphous insulators on silicon, germanium and other cubic channels", "design": {"channel": "InP", "host": "Si", "guest": "Tb", "share": 0.5, "nitrogen": 0}, "what": "one periodic stack of amorphous Si₂Tb₂O₇ and InP(001), with two interfaces", "formula": "In48Tb26O103P40Si26", "method": "A stack is periodic, with two abrupt interfaces on InP(001), and has no native oxide, interlayer, hydrogen or fixed charge. Both of the channel's faces end in In. The insulator has just enough extra anions to take the electrons of the faces' cut bonds. The insulator was melted and quenched between the faces by the learned potential PET-MAD, with every mass set to 25 u, under restraints that keep the channel whole, its back bonds free of anions, the anions apart and the film unpolarised. Then r²SCAN relaxed it for up to about eight steps at one k-point, with the channel's inner planes held, and lined up the two sides by the potentials at their atoms. The insulator's edges are medians over 6 cells of the glass alone, which PET-MAD quenched and r²SCAN relaxed. They are from PBE0 with 1/ε∞ of exact exchange, in one snapshot of PET-MAD's zero-point and 300 K vibrations. The channel's edges are HSE06's at r²SCAN's lattice, with the valence edge raised as spin–orbit coupling raises r²SCAN's. The code is our DFT code, but for the channel's lattice and spin–orbit shift and the glass's ε∞, which are VASP's.", "check_against_measurements": {"summary": "This method failed its check, against internal photoemission from one group on 12 channels and photoemission from seven groups on silicon. Between channels, a change in the insulator's conduction edge over the channel's valence edge was 0.68 eV off (root mean square), where 0.5 was allowed and predicting no change gives 0.70. A change of insulator was 0.69 eV off for electrons, against 0.64, and 0.87 for holes, against 0.92. Without silica, both were about twice as far off as predicting no change. Against internal photoemission, the conduction edges of insulators other than silica lay 0.5 eV too low on silicon, on average, and 0.5 eV too high on germanium. Barriers for holes were 0.7 eV too high on average, and Al₂O₃'s and HfO₂'s on silicon 0.9 to 2.3 eV too high. Nine of the alloy channels weren't compared, SiGe among them. The channel's gap, which the barrier for electrons subtracts, is unchecked, as are the density, the permittivity and the bonds.", "properties": {}}, "known_limit": "Where our DFT code holds a lanthanide's 4f shell in the core, it uses pslibrary's PAW files with an added f projector. That projector was set by agreement with VASP, so a repeat in VASP isn't wholly independent.", "caveats": ["The potential feels no long-range field, and it sets where the ions near the interface end up, and so the interface's dipole. Melting eight pairs again in r²SCAN moved their mean barriers by up to 0.7 eV, and the standard errors leave that out.", "A stack has a gap if r²SCAN gives it over 0.3 eV at its one k-point. The others are averaged in, and the mean is unsound if they are the majority.", "The learned potential treated Tb as Y. DFT has Tb with its 4f shell in the core, so the edges leave out any 4f levels.", "By our own rule, a cell is partly crystallised if its cations' strongest Bragg peak is over half a perfect crystal's. Glassy ones have 0.15 to 0.4 of it, and some lie between.", "The hybrid's gaps of these glasses can miss those of real films by about 2 eV either way. Silica's is 9.9 eV against a measured 8.9 (Afanas'ev and Stesmans, 2000)."], "this_stack": {"electron_barrier_ev": 2.76, "hole_barrier_ev": 3.152, "r2scan_gap_at_one_k_point_ev": 1.684}, "mean_of_all_stacks": {"electron_barrier_ev": 3.261, "hole_barrier_ev": 2.652, "percent_with_a_gap": 100.0}, "partly_crystallised": false, "strongest_bragg_peak_of_the_cations": 0.169, "mean_atom_of_the_channel_faces": {"bonds_to_insulator_anions": 2.5, "bonds_to_insulator_cations": 0.125, "bonds_along_the_face": 0.0, "share_with_under_four_bonds": 0.0}, "largest_force_left_ev_angstrom": 0.055, "quench_ps": 13.8, "structure_from_learned_potential": {"lattice_angstrom": [[11.81, 0.0, 0.0], [0.0, 11.81, 0.0], [0.0, 0.0, 31.706]], "sites_fractional": [["In", 0.0006, 0.0083, 0.4694], ["In", 0.2506, 0.2288, 0.4825], ["In", 0.9937, 0.4847, 0.4685], ["In", 0.2881, 0.7781, 0.4651], ["In", 0.5029, 0.0178, 0.4739], ["In", 0.7628, 0.2784, 0.4581], ["In", 0.5083, 0.5187, 0.4709], ["In", 0.7649, 0.7665, 0.4636], ["P", 0.136, 0.3674, 0.4272], ["P", 0.3731, 0.1298, 0.4244], ["P", 0.131, 0.882, 0.4241], ["P", 0.3769, 0.6256, 0.4205], ["P", 0.6185, 0.3873, 0.4164], ["P", 0.8937, 0.1412, 0.4184], ["P", 0.6229, 0.8819, 0.4179], ["P", 0.8856, 0.6277, 0.4207], ["In", 0.0139, 0.2619, 0.3721], ["In", 0.2537, 0.0056, 0.3741], ["In", 0.0051, 0.7549, 0.3735], ["In", 0.2491, 0.498, 0.3752], ["In", 0.4997, 0.2506, 0.3736], ["In", 0.7548, 0.0057, 0.3747], ["In", 0.5058, 0.7529, 0.3728], ["In", 0.7537, 0.5072, 0.3727], ["P", 0.125, 0.125, 0.3259], ["P", 0.375, 0.375, 0.3259], ["P", 0.125, 0.625, 0.3259], ["P", 0.375, 0.875, 0.3259], ["P", 0.625, 0.125, 0.3259], ["P", 0.875, 0.375, 0.3259], ["P", 0.625, 0.625, 0.3259], ["P", 0.875, 0.875, 0.3259], ["In", 0.0, 0.0, 0.2794], ["In", 0.25, 0.25, 0.2794], ["In", 0.0, 0.5, 0.2794], ["In", 0.25, 0.75, 0.2794], ["In", 0.5, 0.0, 0.2794], ["In", 0.75, 0.25, 0.2794], ["In", 0.5, 0.5, 0.2794], ["In", 0.75, 0.75, 0.2794], ["P", 0.125, 0.375, 0.2328], ["P", 0.375, 0.125, 0.2328], ["P", 0.125, 0.875, 0.2328], ["P", 0.375, 0.625, 0.2328], ["P", 0.625, 0.375, 0.2328], ["P", 0.875, 0.125, 0.2328], ["P", 0.625, 0.875, 0.2328], ["P", 0.875, 0.625, 0.2328], ["In", 0.0, 0.25, 0.1862], ["In", 0.25, 0.0, 0.1862], ["In", 0.0, 0.75, 0.1862], ["In", 0.25, 0.5, 0.1862], ["In", 0.5, 0.25, 0.1862], ["In", 0.75, 0.0, 0.1862], ["In", 0.5, 0.75, 0.1862], ["In", 0.75, 0.5, 0.1862], ["P", 0.125, 0.125, 0.1397], ["P", 0.375, 0.375, 0.1397], ["P", 0.125, 0.625, 0.1397], ["P", 0.375, 0.875, 0.1397], ["P", 0.625, 0.125, 0.1397], ["P", 0.875, 0.375, 0.1397], ["P", 0.625, 0.625, 0.1397], ["P", 0.875, 0.875, 0.1397], ["In", 0.9969, 0.0012, 0.0923], ["In", 0.2532, 0.2481, 0.0934], ["In", 0.0003, 0.4988, 0.092], ["In", 0.2467, 0.7505, 0.0949], ["In", 0.4974, 0.0047, 0.0947], ["In", 0.7601, 0.2411, 0.0905], ["In", 0.5104, 0.49, 0.0925], ["In", 0.7566, 0.7444, 0.0927], ["P", 0.1234, 0.3639, 0.048], ["P", 0.3748, 0.1237, 0.0423], ["P", 0.1061, 0.8571, 0.0491], ["P", 0.3814, 0.6256, 0.0526], ["P", 0.6357, 0.3641, 0.0417], ["P", 0.8814, 0.1152, 0.038], ["P", 0.6397, 0.8887, 0.0516], ["P", 0.8768, 0.6209, 0.0431], ["In", 0.9928, 0.2579, 0.9912], ["In", 0.2339, 0.9846, 0.0085], ["In", 0.026, 0.7059, 0.9908], ["In", 0.2621, 0.4896, 0.0108], ["In", 0.5494, 0.1982, 0.0002], ["In", 0.7716, 0.9593, 0.9896], ["In", 0.4827, 0.7893, 0.0174], ["In", 0.7735, 0.4806, 0.9922], ["Tb", 0.4988, 0.6853, 0.851], ["Tb", 0.2118, 0.4491, 0.6957], ["Si", 0.276, 0.6164, 0.7891], ["O", 0.0539, 0.9527, 0.888], ["Tb", 0.7729, 0.7738, 0.5966], ["Tb", 0.7521, 0.3508, 0.717], ["O", 0.3605, 0.7265, 0.7846], ["O", 0.1566, 0.9142, 0.6348], ["O", 0.6754, 0.12, 0.4721], ["O", 0.6305, 0.6437, 0.4838], ["O", 0.6409, 0.2256, 0.6778], ["Si", 0.5348, 0.331, 0.7627], ["Si", 0.329, 0.6523, 0.6586], ["O", 0.2455, 0.2356, 0.7058], ["Si", 0.9677, 0.1369, 0.7328], ["Tb", 0.5812, 0.0718, 0.713], ["O", 0.1956, 0.6242, 0.6651], ["O", 0.1078, 0.2539, 0.5341], ["O", 0.1294, 0.8129, 0.947], ["O", 0.3407, 0.8588, 0.9883], ["Si", 0.8346, 0.073, 0.5846], ["O", 0.3098, 0.9799, 0.8329], ["O", 0.9738, 0.4081, 0.799], ["Si", 0.5699, 0.9873, 0.8012], ["O", 0.9486, 0.6412, 0.9345], ["Si", 0.8815, 0.4653, 0.8318], ["O", 0.5041, 0.7425, 0.9542], ["O", 0.8838, 0.6977, 0.6543], ["O", 0.893, 0.3973, 0.8781], ["O", 0.0853, 0.7299, 0.5858], ["O", 0.0341, 0.5809, 0.5216], ["O", 0.1903, 0.3632, 0.7688], ["O", 0.8415, 0.1897, 0.7387], ["Tb", 0.2273, 0.0678, 0.667], ["O", 0.7513, 0.5279, 0.6858], ["Si", 0.277, 0.2563, 0.7546], ["Tb", 0.9834, 0.7047, 0.7872], ["Si", 0.8088, 0.3031, 0.9055], ["O", 0.6546, 0.0792, 0.9667], ["Tb", 0.1876, 0.9071, 0.5673], ["O", 0.7566, 0.4402, 0.8102], ["O", 0.3652, 0.9743, 0.591], ["O", 0.4712, 0.0239, 0.7683], ["Tb", 0.6003, 0.524, 0.6388], ["O", 0.1457, 0.1587, 0.6062], ["Si", 0.8311, 0.6389, 0.6976], ["Tb", 0.7431, 0.5407, 0.5276], ["Tb", 0.8476, 0.7494, 0.8967], ["O", 0.581, 0.6937, 0.6734], ["Si", 0.7063, 0.2531, 0.6341], ["O", 0.8063, 0.0911, 0.5351], ["O", 0.9011, 0.5971, 0.8404], ["O", 0.0374, 0.2113, 0.7678], ["O", 0.412, 0.8704, 0.4959], ["O", 0.3095, 0.5464, 0.7469], ["O", 0.1452, 0.6335, 0.7965], ["O", 0.0469, 0.804, 0.7241], ["O", 0.1155, 0.286, 0.9412], ["O", 0.8989, 0.2167, 0.9276], ["Tb", 0.053, 0.1488, 0.8955], ["O", 0.8231, 0.3128, 0.6515], ["Si", 0.1281, 0.6514, 0.5467], ["Si", 0.2337, 0.095, 0.832], ["O", 0.0749, 0.8839, 0.7979], ["Si", 0.0529, 0.9229, 0.9382], ["O", 0.9006, 0.051, 0.8396], ["Tb", 0.5933, 0.124, 0.9033], ["Tb", 0.0455, 0.4839, 0.9275], ["O", 0.5124, 0.8842, 0.8307], ["O", 0.5425, 0.7979, 0.7424], ["O", 0.1949, 0.972, 0.7304], ["O", 0.922, 0.8984, 0.9512], ["Si", 0.3634, 0.5788, 0.5705], ["O", 0.1966, 0.753, 0.5212], ["O", 0.2722, 0.1606, 0.7899], ["O", 0.9222, 0.8319, 0.8428], ["Si", 0.068, 0.1472, 0.563], ["O", 0.2398, 0.1684, 0.8753], ["Si", 0.0515, 0.347, 0.763], ["O", 0.2269, 0.556, 0.5618], ["O", 0.9197, 0.6057, 0.7338], ["O", 0.3707, 0.4117, 0.9704], ["O", 0.3448, 0.3372, 0.5188], ["O", 0.7825, 0.732, 0.53], ["Si", 0.6251, 0.4815, 0.8226], ["Tb", 0.552, 0.7753, 0.5273], ["O", 0.4301, 0.6265, 0.5306], ["O", 0.0288, 0.1389, 0.6873], ["O", 0.682, 0.9898, 0.7713], ["O", 0.495, 0.2455, 0.939], ["O", 0.9328, 0.419, 0.9764], ["O", 0.3633, 0.8045, 0.8805], ["Tb", 0.303, 0.2819, 0.9272], ["O", 0.053, 0.0269, 0.5371], ["Si", 0.9997, 0.9522, 0.8376], ["Si", 0.0765, 0.9204, 0.7477], ["O", 0.3407, 0.5529, 0.8293], ["O", 0.5445, 0.3759, 0.8105], ["Tb", 0.4854, 0.6119, 0.7359], ["O", 0.3721, 0.204, 0.5935], ["Si", 0.3755, 0.0917, 0.5625], ["O", 0.4493, 0.0119, 0.8988], ["O", 0.6383, 0.9381, 0.5134], ["O", 0.6056, 0.0793, 0.8365], ["Tb", 0.2421, 0.3388, 0.579], ["Tb", 0.5081, 0.307, 0.5536], ["O", 0.7559, 0.7433, 0.7197], ["Si", 0.6335, 0.7124, 0.9421], ["O", 0.7315, 0.7976, 0.9591], ["O", 0.1654, 0.5958, 0.9704], ["O", 0.699, 0.5903, 0.5912], ["O", 0.8378, 0.9383, 0.4781], ["O", 0.6519, 0.5818, 0.959], ["O", 0.6538, 0.7241, 0.8909], ["O", 0.5767, 0.4304, 0.7301], ["O", 0.3656, 0.6806, 0.6086], ["O", 0.3612, 0.7663, 0.6846], ["O", 0.721, 0.3659, 0.9373], ["Tb", 0.0071, 0.2805, 0.6469], ["Tb", 0.3044, 0.7317, 0.9405], ["O", 0.198, 0.4678, 0.8892], ["O", 0.4093, 0.0047, 0.6848], ["Tb", 0.0649, 0.7595, 0.6554], ["O", 0.6022, 0.512, 0.8707], ["O", 0.406, 0.3, 0.7528], ["O", 0.0272, 0.3844, 0.7145], ["O", 0.4017, 0.5412, 0.6726], ["O", 0.9435, 0.1647, 0.5884], ["O", 0.8484, 0.406, 0.4933], ["O", 0.6275, 0.23, 0.759], ["O", 0.4879, 0.1163, 0.534], ["O", 0.5843, 0.5939, 0.7969], ["O", 0.4132, 0.4608, 0.5891], ["O", 0.2672, 0.0795, 0.5307], ["O", 0.1107, 0.0386, 0.9577], ["O", 0.0999, 0.0692, 0.83], ["O", 0.7318, 0.1357, 0.6099], ["O", 0.3978, 0.3799, 0.8814], ["Si", 0.635, 0.7925, 0.7047], ["Si", 0.406, 0.9263, 0.8642], ["Tb", 0.7658, 0.1383, 0.8068], ["O", 0.7369, 0.2322, 0.8708], ["Tb", 0.4721, 0.8701, 0.6371], ["Tb", 0.3649, 0.8868, 0.7439], ["O", 0.8528, 0.9459, 0.5987], ["O", 0.9679, 0.0059, 0.7467], ["O", 0.6308, 0.3433, 0.6079], ["O", 0.5934, 0.8169, 0.5912], ["Si", 0.7395, 0.0207, 0.4993], ["O", 0.3943, 0.587, 0.9049], ["Si", 0.3251, 0.4943, 0.8755], ["O", 0.5985, 0.4257, 0.516], ["O", 0.6319, 0.9115, 0.6786], ["O", 0.1494, 0.3895, 0.6353], ["Tb", 0.5338, 0.4401, 0.9298]]}, "structure_after_r2scan": {"lattice_angstrom": [[11.81, 0.0, 0.0], [0.0, 11.81, 0.0], [0.0, 0.0, 31.706]], "sites_fractional": [["In", 0.9903, 0.0079, 0.4676], ["In", 0.2452, 0.2286, 0.4776], ["In", 0.9833, 0.4786, 0.4678], ["In", 0.2775, 0.7743, 0.4643], ["In", 0.4942, 0.0144, 0.4713], ["In", 0.754, 0.2746, 0.4574], ["In", 0.5026, 0.5134, 0.4664], ["In", 0.7571, 0.7638, 0.4623], ["P", 0.1297, 0.3672, 0.4266], ["P", 0.3695, 0.1294, 0.4216], ["P", 0.1243, 0.883, 0.4233], ["P", 0.3692, 0.6241, 0.4193], ["P", 0.6155, 0.3846, 0.4139], ["P", 0.8872, 0.1407, 0.4172], ["P", 0.618, 0.8796, 0.4167], ["P", 0.8818, 0.6265, 0.4204], ["In", 0.0113, 0.2595, 0.3716], ["In", 0.2505, 0.0028, 0.3735], ["In", 0.003, 0.7529, 0.3734], ["In", 0.2453, 0.495, 0.3742], ["In", 0.4973, 0.2476, 0.3723], ["In", 0.7516, 0.003, 0.3743], ["In", 0.5012, 0.7492, 0.3724], ["In", 0.7528, 0.5061, 0.3722], ["P", 0.125, 0.125, 0.3259], ["P", 0.375, 0.375, 0.3259], ["P", 0.125, 0.625, 0.3259], ["P", 0.375, 0.875, 0.3259], ["P", 0.625, 0.125, 0.3259], ["P", 0.875, 0.375, 0.3259], ["P", 0.625, 0.625, 0.3259], ["P", 0.875, 0.875, 0.3259], ["In", 0.0, 0.0, 0.2794], ["In", 0.25, 0.25, 0.2794], ["In", 0.0, 0.5, 0.2794], ["In", 0.25, 0.75, 0.2794], ["In", 0.5, 0.0, 0.2794], ["In", 0.75, 0.25, 0.2794], ["In", 0.5, 0.5, 0.2794], ["In", 0.75, 0.75, 0.2794], ["P", 0.125, 0.375, 0.2328], ["P", 0.375, 0.125, 0.2328], ["P", 0.125, 0.875, 0.2328], ["P", 0.375, 0.625, 0.2328], ["P", 0.625, 0.375, 0.2328], ["P", 0.875, 0.125, 0.2328], ["P", 0.625, 0.875, 0.2328], ["P", 0.875, 0.625, 0.2328], ["In", 0.0, 0.25, 0.1862], ["In", 0.25, 0.0, 0.1862], ["In", 0.0, 0.75, 0.1862], ["In", 0.25, 0.5, 0.1862], ["In", 0.5, 0.25, 0.1862], ["In", 0.75, 0.0, 0.1862], ["In", 0.5, 0.75, 0.1862], ["In", 0.75, 0.5, 0.1862], ["P", 0.125, 0.125, 0.1397], ["P", 0.375, 0.375, 0.1397], ["P", 0.125, 0.625, 0.1397], ["P", 0.375, 0.875, 0.1397], ["P", 0.625, 0.125, 0.1397], ["P", 0.875, 0.375, 0.1397], ["P", 0.625, 0.625, 0.1397], ["P", 0.875, 0.875, 0.1397], ["In", 0.9957, 0.0016, 0.0916], ["In", 0.253, 0.2483, 0.0934], ["In", 0.9972, 0.5021, 0.0921], ["In", 0.2455, 0.752, 0.0948], ["In", 0.4965, 0.0053, 0.0942], ["In", 0.7576, 0.244, 0.0902], ["In", 0.5085, 0.4912, 0.0924], ["In", 0.7549, 0.7452, 0.093], ["P", 0.123, 0.3682, 0.0492], ["P", 0.3722, 0.1234, 0.0415], ["P", 0.1036, 0.8546, 0.0487], ["P", 0.3787, 0.6262, 0.0519], ["P", 0.6324, 0.3672, 0.0408], ["P", 0.8756, 0.1164, 0.0383], ["P", 0.6353, 0.8857, 0.0507], ["P", 0.8716, 0.6217, 0.0426], ["In", 0.9896, 0.2639, 0.9958], ["In", 0.2287, 0.9853, 0.0082], ["In", 0.0098, 0.7145, 0.9887], ["In", 0.2563, 0.4945, 0.0095], ["In", 0.5464, 0.2005, 0.9994], ["In", 0.7637, 0.9577, 0.9901], ["In", 0.475, 0.7905, 0.016], ["In", 0.7667, 0.4855, 0.9905], ["Tb", 0.482, 0.6864, 0.8473], ["Tb", 0.1995, 0.4406, 0.6936], ["Si", 0.2583, 0.6131, 0.7878], ["O", 0.99, 0.9553, 0.8932], ["Tb", 0.751, 0.7763, 0.5957], ["Tb", 0.7279, 0.3532, 0.7147], ["O", 0.344, 0.7226, 0.7829], ["O", 0.1366, 0.9095, 0.6327], ["O", 0.6654, 0.1163, 0.4692], ["O", 0.6227, 0.6387, 0.4809], ["O", 0.6188, 0.2273, 0.6744], ["Si", 0.5115, 0.3297, 0.761], ["Si", 0.3055, 0.6493, 0.6563], ["O", 0.2293, 0.2326, 0.7043], ["Si", 0.9443, 0.135, 0.7287], ["Tb", 0.5584, 0.0715, 0.7093], ["O", 0.1731, 0.6183, 0.6625], ["O", 0.0857, 0.2583, 0.5331], ["O", 0.1195, 0.8114, 0.9398], ["O", 0.3323, 0.8587, 0.9871], ["Si", 0.8168, 0.0753, 0.5825], ["O", 0.2904, 0.9805, 0.8329], ["O", 0.9574, 0.4062, 0.7958], ["Si", 0.5456, 0.9933, 0.7985], ["O", 0.9368, 0.6387, 0.9326], ["Si", 0.8633, 0.4588, 0.8282], ["O", 0.4951, 0.7435, 0.9531], ["O", 0.8617, 0.6943, 0.6518], ["O", 0.8771, 0.3944, 0.8743], ["O", 0.0668, 0.7271, 0.5836], ["O", 0.0155, 0.5791, 0.5204], ["O", 0.1698, 0.357, 0.7673], ["O", 0.8193, 0.19, 0.734], ["Tb", 0.2058, 0.066, 0.6643], ["O", 0.7226, 0.5299, 0.6832], ["Si", 0.2544, 0.2488, 0.7539], ["Tb", 0.9659, 0.7035, 0.7838], ["Si", 0.796, 0.3021, 0.9034], ["O", 0.6479, 0.0786, 0.9662], ["Tb", 0.1657, 0.9059, 0.5651], ["O", 0.7403, 0.4321, 0.8052], ["O", 0.3425, 0.974, 0.5865], ["O", 0.446, 0.027, 0.7655], ["Tb", 0.5719, 0.5227, 0.6348], ["O", 0.1297, 0.1538, 0.603], ["Si", 0.8059, 0.6376, 0.6949], ["Tb", 0.7332, 0.5398, 0.5264], ["Tb", 0.8289, 0.7241, 0.8888], ["O", 0.5563, 0.6959, 0.6699], ["Si", 0.6867, 0.2553, 0.6314], ["O", 0.7927, 0.0931, 0.5327], ["O", 0.8773, 0.5919, 0.8363], ["O", 0.0133, 0.2063, 0.7651], ["O", 0.4018, 0.8689, 0.493], ["O", 0.2893, 0.5438, 0.7453], ["O", 0.128, 0.6332, 0.7962], ["O", 0.0283, 0.7997, 0.7226], ["O", 0.1102, 0.2849, 0.9449], ["O", 0.8875, 0.22, 0.9259], ["Tb", 0.0447, 0.1487, 0.9013], ["O", 0.8021, 0.316, 0.6492], ["Si", 0.111, 0.6496, 0.5446], ["Si", 0.2117, 0.0932, 0.8325], ["O", 0.0507, 0.8897, 0.7951], ["Si", 0.0378, 0.92, 0.9397], ["O", 0.8719, 0.0392, 0.8292], ["Tb", 0.581, 0.1201, 0.9027], ["Tb", 0.0398, 0.4841, 0.9288], ["O", 0.4922, 0.8882, 0.8281], ["O", 0.5201, 0.801, 0.7387], ["O", 0.1712, 0.9706, 0.727], ["O", 0.9299, 0.8892, 0.9695], ["Si", 0.3465, 0.579, 0.5676], ["O", 0.1794, 0.7512, 0.5191], ["O", 0.2362, 0.1497, 0.7872], ["O", 0.9083, 0.8217, 0.8404], ["Si", 0.0491, 0.1491, 0.5608], ["O", 0.2248, 0.1761, 0.8727], ["Si", 0.032, 0.3417, 0.76], ["O", 0.2104, 0.5539, 0.5589], ["O", 0.8935, 0.6026, 0.7313], ["O", 0.3648, 0.4194, 0.9679], ["O", 0.3327, 0.3396, 0.515], ["O", 0.7656, 0.7331, 0.5291], ["Si", 0.6112, 0.481, 0.8189], ["Tb", 0.5409, 0.7706, 0.5241], ["O", 0.4118, 0.6288, 0.528], ["O", 0.0099, 0.1409, 0.6839], ["O", 0.6564, 0.9938, 0.768], ["O", 0.4884, 0.2469, 0.9386], ["O", 0.9253, 0.4189, 0.977], ["O", 0.3487, 0.8043, 0.8789], ["Tb", 0.2969, 0.2847, 0.9262], ["O", 0.0358, 0.0284, 0.5351], ["Si", 0.9733, 0.9497, 0.8372], ["Si", 0.0529, 0.92, 0.7447], ["O", 0.3235, 0.5476, 0.8272], ["O", 0.527, 0.3776, 0.8081], ["Tb", 0.4651, 0.6121, 0.7331], ["O", 0.3556, 0.2028, 0.5897], ["Si", 0.3573, 0.0913, 0.5583], ["O", 0.432, 0.012, 0.8982], ["O", 0.6283, 0.9369, 0.5121], ["O", 0.5805, 0.0865, 0.8333], ["Tb", 0.2248, 0.336, 0.575], ["Tb", 0.4943, 0.3046, 0.55], ["O", 0.7326, 0.7447, 0.7158], ["Si", 0.6236, 0.7199, 0.9386], ["O", 0.7235, 0.8078, 0.9519], ["O", 0.1546, 0.5975, 0.9693], ["O", 0.6743, 0.5931, 0.5883], ["O", 0.8289, 0.9366, 0.477], ["O", 0.6515, 0.5896, 0.9544], ["O", 0.6335, 0.7288, 0.8869], ["O", 0.547, 0.4278, 0.7271], ["O", 0.3446, 0.6791, 0.6066], ["O", 0.3362, 0.7621, 0.683], ["O", 0.7126, 0.3695, 0.9353], ["Tb", 0.9877, 0.2837, 0.6441], ["Tb", 0.2928, 0.7302, 0.9396], ["O", 0.1947, 0.4558, 0.8905], ["O", 0.3869, 0.0016, 0.6821], ["Tb", 0.0443, 0.7549, 0.6534], ["O", 0.5974, 0.5138, 0.8671], ["O", 0.3834, 0.2904, 0.7557], ["O", 0.0114, 0.381, 0.7116], ["O", 0.3791, 0.5388, 0.6701], ["O", 0.9256, 0.1658, 0.587], ["O", 0.8386, 0.4014, 0.4925], ["O", 0.6056, 0.2312, 0.7555], ["O", 0.4719, 0.1141, 0.5307], ["O", 0.5715, 0.5932, 0.7928], ["O", 0.3997, 0.4624, 0.5862], ["O", 0.2506, 0.0859, 0.5254], ["O", 0.1085, 0.034, 0.9547], ["O", 0.0798, 0.0579, 0.8376], ["O", 0.7124, 0.1389, 0.6065], ["O", 0.3958, 0.38, 0.8797], ["Si", 0.6121, 0.7942, 0.7009], ["Si", 0.3888, 0.9272, 0.8632], ["Tb", 0.7428, 0.143, 0.8033], ["O", 0.7215, 0.2303, 0.8696], ["Tb", 0.4468, 0.8662, 0.634], ["Tb", 0.3418, 0.8858, 0.742], ["O", 0.8341, 0.9486, 0.5972], ["O", 0.9434, 0.002, 0.7395], ["O", 0.613, 0.3456, 0.6048], ["O", 0.5721, 0.8178, 0.5886], ["Si", 0.729, 0.0183, 0.4973], ["O", 0.3856, 0.5883, 0.9014], ["Si", 0.3177, 0.4909, 0.874], ["O", 0.5887, 0.4237, 0.5133], ["O", 0.6101, 0.912, 0.6743], ["O", 0.1363, 0.3854, 0.6327], ["Tb", 0.5288, 0.4431, 0.9278]]}, "definitions": "The barrier for holes is the channel's valence edge less the insulator's, and that for electrons is the insulator's conduction edge less the channel's. By our own rule, the glass's valence edge passes over one filled level for every 20 anions, which in oxides usually puts it 0.2 to 0.7 eV under the highest, and with nitrogen can put it further. Its conduction edge passes over up to as many empty levels that are spread over fewer than ten atoms.", "run_times": ["r²SCAN and HSE06 on the channel's crystal in our DFT code (8 atoms): 28 s on 16 vCPUs (AMD EPYC).", "melt, quench and vibrations of the glass with PET-MAD, 6 runs (110 atoms): 1,655 to 3,302 s each on 4 vCPUs (AMD EPYC).", "r²SCAN relaxation of the glass in our DFT code, 6 runs (110 atoms): 213 to 869 s each on 16 vCPUs (AMD EPYC, Intel Xeon).", "levels of the glass in our DFT code, once with HSE06 and twice with dielectric-dependent PBE0, 6 runs (110 atoms): 219 to 631 s each on 16 vCPUs (AMD EPYC, Intel Xeon).", "melt and quench of the insulator on the channel with PET-MAD, 10 runs (243 atoms): 1,167 to 7,077 s each on 16 vCPUs (AMD EPYC).", "r²SCAN relaxation of the stack in our DFT code, 10 runs (243 atoms): 232 to 1,166 s each on 16 vCPUs (Intel Xeon)."]}